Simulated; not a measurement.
{"material": "amorphous SiO₂/largely crystalline HfO₂ with an oxide layer of 75% Sc and 25% Sm", "family": "dipole layers between amorphous silica and largely crystalline hafnia", "design": {"dopant": "Sm", "codopant": "Sc", "share": 75}, "added_cations_1e14_per_cm2": {"Sc": 5.44, "Sm": 1.81}, "method": "Learned potentials made this structure. NEP89 quenched the two films, and PET-MAD relaxed them, and then, with every mass set to 25 u, melted the middle of the stack at 5000 K, held it at 3200 K for 4.5 ps, cooled it to 1400 K in 9 ps and then to 100 K, and relaxed it. r²SCAN in our DFT code at 500 eV (PAW, Γ point, dipole correction) then relaxed it for up to 12 steps, towards 0.12 eV/Å. Atoms tagged 0 stayed where the potentials put them, and those tagged 2 moved as one body. The undoped stacks' and crystalline oxides' values were calculated beforehand in our DFT code, with the same PAW files. A threshold shift is the vacuum step of a blank, which is the same stack with a layer of HfO₂, less this stack's. The learned potential is poor for open 4f shells, so it melted Y in place of Sm, and only the DFT relaxation tells the two apart. There Sm is trivalent, with its 4f electrons held in the core, so their levels are left out of the gap.", "check_against_measurements": "This method missed its check: for six elements, differences between mean shifts were 0.32 V off, where 0.25 was allowed and predicting no change gives 0.44. That supports a large change's direction, and not its size. The other quantities are unchecked. Measured with Sc alone, in other stacks: −0.05 V for a whole film of its oxide, with fixed charge taken out (Adachi et al., ECS Transactions 11(4), 157, 2007). No measured shift was compared for Sm.", "limits": "There is no silicon channel, gate metal or fixed charge, and the layer was put at the interface by hand. The potentials have no explicit long-range electrostatics. PET-MAD's energies favour large dipoles more than r²SCAN's do, so it probably exaggerates differences between layers. The slab's free faces can set its gap. The melt's height is fixed by an assumed volume for each oxide, which the added thickness mostly repeats.", "note": "This is one small glass. Its step scatters from glass to glass by 0.6 to 1.2 V, depending on the layer, so only the mean of many is a prediction. A state's shares are as our DFT code divides it among the atoms, and another division would give other shares.", "caution": "Some of these results are doubtful; see the notes after them.", "zero_of_the_shifts": "The blank only adds HfO₂ to HfO₂, which should shift nothing, yet its vacuum step lies 0.26 ± 0.05 V from that of the stack with no layer, for an unknown cause. So the zero of these shifts is unsure by about that much, and those from the blank were mostly more negative than the measured ones. This layer's mean shift is negative from the blank and positive from the stack with no layer, so the calculation doesn't show which way it moves a threshold.", "threshold_shift_of_all_cells_V": {"mean": -0.193, "standard_error": 0.064, "cells": 128, "mean_from_the_stack_with_no_layer": 0.072}, "r2SCAN": {"vacuum_step_hafnia_less_silica_eV": -0.08, "slab_gap_eV": 4.192, "highest_filled_state_shares": {"Si": 0.0, "O": 0.95, "Hf": 0.04, "Sc": 0.0, "Sm": 0.0}, "lowest_empty_state_shares": {"Si": 0.02, "O": 0.23, "Hf": 0.03, "Sc": 0.73, "Sm": 0.0}, "threshold_shift_V": -0.317, "largest_force_left_eV_per_angstrom": 0.116, "dopants": {"Sc": {"effective_coordination_number": 5.46, "oxygen_bond_angstrom": 2.111, "share_of_its_oxygens_on_Si": 0.47, "share_of_its_oxygens_on_Hf": 0.67}, "Sm": {"effective_coordination_number": 5.72, "oxygen_bond_angstrom": 2.352, "share_of_its_oxygens_on_Si": 0.4, "share_of_its_oxygens_on_Hf": 0.7}}, "Si_O_Si_bridges": 42, "oxygens_on_one_Si": 13, "O_O_bonds": 0}, "structure_from_the_learned_potentials": {"cell_angstrom": [10.5, 10.5, 30.0], "elements": "Si O O Si Si Si Si O O Si Si O Si O O O O O O Si O O Si O O O O Si O Si O Si O O O O O O Si O O O Si O Si O Si Si O Si O Si Si O O Si O O O O O O O Si O Si O O O O O O O O O O Hf O O O O O O Hf Hf O Hf Hf Hf Hf O Hf O O Hf Hf Hf O O O O O O Hf Hf O O O O O O O Hf O O Hf O O O O O Hf O Hf O O O O O O O Hf O Hf O Hf Hf O O O Hf O Hf Hf Sc Sc O Sm O O O O O O Sm O O O Sc Sc O O Sc Sc", "tags": "11100111110010101000110110011010100010101011100001110010100110110111010111121121121111111211121121112122112111212211122121112212122112112111221111111111111111111111", "positions_angstrom": [[2.328, 6.707, 14.637], [0.138, 8.074, 11.403], [2.547, 8.535, 10.933], [3.596, 3.694, 6.883], [5.059, 10.08, 8.703], [7.564, 2.392, 12.776], [2.415, 2.776, 12.202], [10.108, 0.157, 12.434], [3.503, 0.206, 15.121], [1.653, 7.366, 11.557], [6.963, 6.134, 8.471], [6.933, 4.547, 8.761], [9.867, 9.543, 11.313], [4.485, 0.013, 5.493], [8.814, 2.941, 13.684], [4.47, 0.942, 8.007], [1.519, 9.622, 13.769], [0.477, 1.61, 8.15], [4.698, 9.013, 7.555], [1.615, 8.083, 7.342], [7.366, 0.69, 12.982], [10.101, 5.756, 9.612], [4.222, 6.594, 6.836], [1.155, 3.741, 11.943], [7.779, 3.022, 11.262], [10.227, 4.294, 7.492], [6.672, 10.283, 8.87], [4.074, 8.892, 11.312], [6.622, 8.546, 13.558], [5.058, 1.201, 6.49], [1.943, 1.231, 12.356], [3.952, 9.093, 6.092], [9.961, 10.322, 9.942], [4.401, 7.62, 5.555], [2.312, 8.982, 6.133], [0.42, 6.954, 7.27], [1.778, 5.999, 10.76], [8.428, 6.353, 7.768], [4.442, 3.596, 9.971], [5.656, 6.439, 7.578], [3.241, 5.49, 15.208], [4.059, 3.789, 8.431], [3.088, 9.474, 14.126], [4.051, 9.505, 12.832], [7.17, 3.18, 9.706], [4.502, 2.638, 6.039], [7.608, 0.792, 7.971], [0.862, 3.185, 7.967], [8.03, 2.126, 8.842], [5.533, 6.146, 11.616], [9.884, 5.166, 11.763], [0.677, 4.772, 10.639], [9.959, 5.845, 8.009], [2.048, 3.235, 6.867], [7.08, 5.888, 12.139], [10.395, 0.1, 8.404], [7.143, 6.894, 9.877], [1.39, 3.783, 9.394], [3.802, 5.15, 6.235], [4.497, 9.953, 10.197], [3.126, 8.136, 15.111], [8.996, 0.065, 7.542], [3.07, 3.135, 13.644], [7.82, 9.585, 13.25], [0.916, 9.347, 8.143], [0.857, 0.554, 13.345], [5.697, 2.589, 9.957], [4.997, 7.604, 11.191], [6.688, 1.162, 6.655], [3.432, 2.865, 10.976], [2.917, 7.122, 7.751], [6.138, 2.859, 13.471], [4.252, 3.069, 20.138], [1.56, 3.79, 19.89], [9.744, 3.123, 19.363], [6.783, 0.486, 24.507], [3.832, 9.594, 17.076], [2.18, 0.745, 17.41], [8.713, 6.262, 22.867], [2.051, 8.778, 17.702], [9.565, 0.271, 19.762], [9.977, 4.222, 22.126], [5.695, 9.663, 16.069], [7.517, 5.265, 17.026], [9.447, 7.397, 18.736], [0.381, 3.535, 16.31], [0.574, 10.292, 18.329], [5.634, 6.805, 19.606], [0.284, 2.588, 21.063], [5.311, 6.062, 23.377], [9.107, 7.726, 20.741], [5.601, 2.514, 21.545], [4.484, 3.079, 15.894], [3.624, 9.653, 23.335], [5.923, 10.436, 19.734], [10.408, 6.152, 21.617], [7.65, 7.84, 22.161], [8.041, 3.318, 17.248], [6.711, 1.909, 19.75], [4.458, 8.082, 18.383], [6.696, 5.063, 24.351], [5.004, 5.997, 13.182], [0.416, 7.763, 22.631], [5.543, 10.104, 23.317], [2.402, 7.425, 19.191], [6.415, 8.605, 20.472], [7.457, 2.928, 22.417], [6.217, 6.315, 21.532], [3.791, 5.843, 19.833], [4.072, 0.48, 20.553], [2.035, 2.725, 22.252], [0.646, 8.706, 19.706], [2.788, 0.797, 22.079], [6.109, 8.133, 23.487], [7.559, 6.652, 18.731], [7.669, 9.646, 16.433], [9.64, 5.888, 17.373], [6.429, 0.518, 21.7], [4.669, 4.349, 22.354], [2.688, 3.4, 17.674], [3.557, 6.794, 23.879], [3.049, 4.411, 21.159], [4.653, 0.535, 18.129], [8.422, 1.758, 18.67], [8.592, 9.519, 22.778], [9.936, 1.054, 22.222], [0.492, 1.438, 14.619], [8.948, 2.649, 24.456], [7.579, 1.065, 15.762], [1.884, 5.888, 21.844], [4.504, 1.54, 22.903], [0.77, 4.508, 18.095], [9.787, 1.017, 17.256], [8.226, 1.178, 23.338], [8.813, 9.435, 14.567], [10.236, 9.609, 21.48], [8.35, 4.305, 23.552], [0.424, 6.173, 19.553], [1.533, 1.029, 20.103], [2.271, 5.891, 17.692], [2.507, 7.921, 22.635], [1.502, 9.852, 22.383], [3.988, 4.838, 17.088], [6.93, 6.606, 14.176], [8.688, 6.731, 11.239], [9.286, 2.304, 15.712], [0.779, 6.404, 14.995], [2.213, 2.302, 15.776], [2.226, 7.012, 13.033], [8.966, 6.884, 13.488], [4.882, 5.011, 10.673], [7.385, 10.302, 18.297], [5.658, 5.221, 18.117], [3.229, 8.144, 20.853], [5.604, 1.274, 15.079], [5.929, 5.342, 15.563], [9.66, 8.774, 17.257], [7.59, 7.494, 16.021], [9.567, 7.402, 15.425], [4.727, 4.253, 14.164], [8.377, 9.028, 11.75], [8.438, 5.244, 15.127], [3.169, 1.738, 19.032], [9.828, 4.899, 13.721]]}, "structure_after_r2SCAN": {"cell_angstrom": [10.5, 10.5, 30.0], "elements": "Si O O Si Si Si Si O O Si Si O Si O O O O O O Si O O Si O O O O Si O Si O Si O O O O O O Si O O O Si O Si O Si Si O Si O Si Si O O Si O O O O O O O Si O Si O O O O O O O O O O Hf O O O O O O Hf Hf O Hf Hf Hf Hf O Hf O O Hf Hf Hf O O O O O O Hf Hf O O O O O O O Hf O O Hf O O O O O Hf O Hf O O O O O O O Hf O Hf O Hf Hf O O O Hf O Hf Hf Sc Sc O Sm O O O O O O Sm O O O Sc Sc O O Sc Sc", "tags": "11100111110010101000110110011010100010101011100001110010100110110111010111121121121111111211121121112122112111212211122121112212122112112111221111111111111111111111", "positions_angstrom": [[2.157, 6.786, 14.559], [0.038, 8.128, 11.347], [2.437, 8.591, 10.834], [3.596, 3.694, 6.883], [5.059, 10.08, 8.703], [7.547, 2.638, 12.693], [2.468, 2.749, 12.12], [10.036, 0.27, 12.344], [3.329, 0.271, 14.996], [1.558, 7.408, 11.461], [6.963, 6.134, 8.471], [6.933, 4.547, 8.761], [9.793, 9.61, 11.276], [4.485, 0.013, 5.493], [8.806, 3.116, 13.596], [4.47, 0.942, 8.007], [1.321, 9.653, 13.766], [0.477, 1.61, 8.15], [4.698, 9.013, 7.555], [1.615, 8.083, 7.342], [7.268, 0.938, 12.794], [10.023, 5.689, 9.63], [4.222, 6.594, 6.836], [1.256, 3.772, 11.9], [7.835, 3.231, 11.186], [10.227, 4.294, 7.492], [6.672, 10.283, 8.87], [3.968, 8.906, 11.24], [6.508, 8.82, 13.456], [5.058, 1.201, 6.49], [1.91, 1.243, 12.381], [3.952, 9.093, 6.092], [9.937, 10.368, 9.912], [4.401, 7.62, 5.555], [2.312, 8.982, 6.133], [0.42, 6.954, 7.27], [1.754, 6.068, 10.632], [8.428, 6.353, 7.768], [4.462, 3.562, 9.96], [5.656, 6.439, 7.578], [2.98, 5.477, 15.044], [4.059, 3.789, 8.431], [2.922, 9.503, 14.054], [3.886, 9.491, 12.764], [7.185, 3.208, 9.675], [4.502, 2.638, 6.039], [7.608, 0.792, 7.971], [0.862, 3.185, 7.967], [8.03, 2.126, 8.842], [5.517, 6.216, 11.531], [10.013, 5.32, 11.895], [0.694, 4.796, 10.66], [9.959, 5.845, 8.009], [2.048, 3.235, 6.867], [7.037, 6.019, 12.164], [10.395, 0.1, 8.404], [7.081, 6.861, 9.897], [1.39, 3.783, 9.394], [3.802, 5.15, 6.235], [4.461, 9.997, 10.183], [2.997, 8.169, 15.026], [8.996, 0.065, 7.542], [3.26, 3.092, 13.499], [7.69, 9.844, 13.082], [0.916, 9.347, 8.143], [0.741, 0.633, 13.322], [5.735, 2.578, 9.952], [4.878, 7.615, 11.035], [6.688, 1.162, 6.655], [3.43, 2.727, 10.852], [2.917, 7.122, 7.751], [6.14, 3.163, 13.357], [4.088, 3.34, 19.988], [1.4, 4.129, 19.73], [9.589, 3.418, 19.229], [6.661, 0.798, 24.332], [3.7, 9.837, 16.961], [2.062, 1.03, 17.272], [8.591, 6.574, 22.692], [1.903, 9.058, 17.549], [9.45, 0.573, 19.616], [9.855, 4.534, 21.95], [5.561, 9.807, 15.97], [7.376, 5.494, 16.928], [9.293, 7.672, 18.543], [0.18, 3.92, 16.003], [0.454, 10.588, 18.184], [5.496, 7.092, 19.454], [0.154, 2.905, 20.907], [5.189, 6.374, 23.201], [8.968, 7.999, 20.544], [5.476, 2.836, 21.375], [4.469, 3.366, 15.856], [3.502, 9.965, 23.16], [5.797, 10.734, 19.589], [10.286, 6.465, 21.448], [7.528, 8.152, 21.986], [7.888, 3.53, 17.11], [6.567, 2.212, 19.59], [4.31, 8.308, 18.211], [6.573, 5.375, 24.176], [4.933, 6.201, 13.104], [0.293, 8.075, 22.456], [5.421, 10.416, 23.141], [2.247, 7.69, 19.028], [6.262, 8.906, 20.332], [7.335, 3.24, 22.242], [6.096, 6.606, 21.353], [3.638, 6.073, 19.583], [3.947, 0.754, 20.386], [1.913, 3.037, 22.076], [0.525, 9.01, 19.566], [2.665, 1.109, 21.904], [5.987, 8.444, 23.312], [7.363, 7.084, 18.493], [7.497, 9.892, 16.329], [9.427, 6.019, 17.356], [6.306, 0.83, 21.524], [4.547, 4.661, 22.178], [2.531, 3.7, 17.538], [3.435, 7.105, 23.704], [2.906, 4.699, 21.002], [4.541, 0.794, 17.966], [8.29, 2.052, 18.543], [8.47, 9.831, 22.603], [9.814, 1.366, 22.047], [0.349, 1.535, 14.561], [8.826, 2.961, 24.281], [7.429, 1.266, 15.595], [1.762, 6.2, 21.669], [4.382, 1.851, 22.728], [0.632, 4.828, 17.933], [9.674, 1.323, 17.133], [8.103, 1.49, 23.162], [8.708, 9.76, 14.383], [10.118, 9.918, 21.318], [8.227, 4.617, 23.377], [0.327, 6.497, 19.366], [1.419, 1.351, 19.946], [2.133, 6.195, 17.484], [2.385, 8.233, 22.459], [1.38, 10.164, 22.208], [3.915, 5.12, 17.046], [6.796, 6.864, 14.134], [8.693, 6.73, 11.262], [9.125, 2.526, 15.594], [0.595, 6.656, 14.956], [2.086, 2.636, 15.588], [2.07, 7.061, 12.95], [8.876, 7.08, 13.48], [4.875, 4.962, 10.718], [7.27, 10.578, 18.163], [5.613, 5.368, 18.108], [3.144, 8.377, 20.682], [5.405, 1.475, 14.834], [5.634, 5.808, 15.6], [9.575, 9.085, 17.102], [7.664, 7.759, 15.841], [9.58, 8.038, 15.127], [4.676, 4.496, 14.115], [8.281, 9.16, 11.662], [8.018, 5.284, 14.968], [3.05, 2.009, 18.853], [9.699, 5.145, 13.921]]}, "notes_on_the_results": {"known_limit": "Where our DFT code holds a lanthanide's 4f shell in the core, it uses pslibrary's PAW files with an added f projector. That projector was set by agreement with VASP, so a repeat in VASP isn't wholly independent. "}, "run_times": ["melt and quench of 2 cells with the learned potential PET-MAD, 64 runs (164 atoms): 2,531 to 5,647 s each on 4 vCPUs (AMD EPYC, Intel Xeon).", "r²SCAN relaxation in our DFT code, 128 runs (164 atoms): 131 to 772 s each on 16 vCPUs (AMD EPYC, Intel Xeon).", "HSE06 single point in our DFT code, 4 runs (164 atoms): 539 to 1,003 s each on 16 vCPUs (AMD EPYC, Intel Xeon)."]}